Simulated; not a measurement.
{"formula": "CoF2", "space_group": "P4_2/mnm", "property": "effective masses", "method": {"name": "r²SCAN+U without spin–orbit coupling or phonons, as the bare bands' conductivity masses, averaged over each edge's carriers at 300 K", "program": "The DFT code and BoltzTraP2 26.3.1"}, "notes": ["A carrier's mass is the harmonic mean over directions.", "The distance to the next band is the least at one k-point, among the states within 0.1 eV of the edge.", "The moments are held in their order, which a real crystal may have lost at 300 K. Another order, even of nearly the same energy, can halve or double a heavy mass.", "Values are capped at 50 mₑ. A heavier mass is only rough, and the interpolation's noise can make it far too light.", "These masses can depend strongly on the U, and with the same U two codes differed by a quarter in one of our tests. Real carriers in such a crystal may hop as small polarons, which are left out.", "The remaining notes are on the crystal's structure and ground state.", "In our tests on five chlorides and bromides, the gap in r²SCAN with a U was up to 1.5 eV too narrow. We have tested no fluoride, whose gap may be several eV too narrow.", "r²SCAN+U can choose the wrong magnetic order, or give one to a crystal that really has none."], "caution": "Some of these results are doubtful; see the notes after them.", "structure": {"cell": {"a": 4.684, "c": 3.2}, "sites": [["Co", "2a", 0, 0, 0], ["F", "4f", 0.3046, 0.3046, 0]], "relaxed_in": "r²SCAN+U (U = 2.3 eV on Co)", "starting_structure": "a measured one from the Crystallography Open Database"}, "values": {"electron_mass_mₑ": 21, "electron_masses_by_direction_mₑ": {"in the ab plane": "over 50", "along c": 7.8}, "electron_density_of_states_mass_mₑ": 23, "effective_density_of_conduction_states_at_300_K_per_cm3": 2.7e+21, "conduction_bottom_at": "A", "distance_to_the_next_conduction_band_of_its_spin_eV": 0.92, "hole_mass_mₑ": 8.6, "hole_masses_by_direction_mₑ": {"in the ab plane": 9.2, "along c": 7.7}, "hole_density_of_states_mass_mₑ": 22, "effective_density_of_valence_states_at_300_K_per_cm3": 2.7e+21, "valence_top_at": "M", "distance_to_the_next_valence_band_of_its_spin_eV": 0.03}, "ground_state": {"method": "r²SCAN+U", "program": "dft", "energy_above_hull_meV_per_atom": 0, "magnetic_order": "antiferromagnetic"}, "notes_on_the_results": {"notes": ["Electrons, whose edge lies at A: 110 mₑ in the ab plane and 7.84 along c, with a harmonic mean of 20.6. Their density-of-states mass, with all bands and valleys, is 22.6 mₑ. At the edge's own wavevector, the next band of its spin lies 1.18 eV higher. Among the states within 0.1 eV of the edge, that vertical distance falls to about 0.92 eV.", "HSE06 puts the valence top at Z, so the holes' masses may differ from these."], "on_the_method": {"known_error": "We have no test on magnets or on bands as narrow as its electrons' and holes', whose masses depend strongly on the functional and the U, and whose real carriers often hop as small polarons."}}, "run_times": {"this_property": ["r²SCAN+U single point with band energies (6 atoms, 512 k-points, bands at 144 k-points, spin-polarised): 15 s on 4 vCPUs (AMD EPYC).", "r²SCAN+U single point with band energies, 3 runs (6 atoms, 512 k-points, spin-polarised): from 6 s (bands at 288 k-points) to 16 s (bands at 320 k-points) on 16 vCPUs, summing to 35 s.", "BoltzTraP2, band interpolation and Boltzmann transport (6 atoms, 8 bands, 392 irreducible k-points): 6 s on 4 vCPUs (AMD EPYC).", "Together these used 11 vCPU-minutes."]}}